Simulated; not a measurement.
{"formula": "NiScF5", "space_group": "C2/c", "property": "electric field gradients and quadrupole couplings", "method": {"name": "r²SCAN+U (U = 2.4 eV on Ni)", "program": "our DFT code", "known_error": "In our tests on 74 crystals, none a known magnet or with a U, 83 quadrupole couplings lay typically 10% from the measured ones, but small ones can be far off, and in four salts with nearly degenerate d orbitals Fe's Mössbauer splittings were mostly 1.6 to 3 times too large."}, "notes": ["The gradients are for atoms at rest. Vzz is the tensor's principal value of largest size. A coupling is the size of eQVzz/h, for the isotope's tabulated quadrupole moment Q (Stone, IAEA, INDC(NDS)-0833, 2021). A site's number counts its element's sites in the structure's order.", "The gradient at Ni is less sure than the known error says. In our repeats of gradients over 0.3 × 10²¹ V/m² that passed our other checks, our DFT code's and VASP's sizes differed by over a quarter at 17 of 48 sites of Ni and 12 of 44 of Ir, against 4% of all others.", "The gradients are those of the magnetic state, whose order, uneven filling of the orbitals or slight distortion can give a site a gradient or an asymmetry that the structure's symmetry forbids. Where it makes a site's atoms differ, the largest is given. An NQR line leaves out the hyperfine field of that order, which would split it.", "The remaining notes are on the crystal's structure and ground state.", "In our tests on five chlorides and bromides, the gap in r²SCAN with a U was up to 1.5 eV too narrow. We have tested no fluoride, whose gap may be several eV too narrow.", "r²SCAN+U can choose the wrong magnetic order, or give one to a crystal that really has none."], "values": {"sites": {"Ni": {"Vzz_1e21_V_per_m2": 3.55, "asymmetry": 0.52, "isotope": "61Ni", "quadrupole_coupling_size_MHz": 13.9, "highest_NQR_line_MHz": 7.25}, "Sc": {"Vzz_1e21_V_per_m2": -5.58, "asymmetry": 0.63, "Vzz_axis": "towards a neighbouring F", "isotope": "45Sc", "quadrupole_coupling_size_MHz": 29.7, "highest_NQR_line_MHz": 6.1}, "F1": {"Vzz_1e21_V_per_m2": -7.92, "asymmetry": 0.26}, "F2": {"Vzz_1e21_V_per_m2": -6.46, "asymmetry": 0.62}, "F3": {"Vzz_1e21_V_per_m2": 8.23, "asymmetry": 0.06}}}, "structure": {"cell": {"a": 8.583, "b": 6.365, "c": 7.179, "beta": 114.25}, "sites": [["Ni", "4a", 0, 0, 0], ["Sc", "4e", 0, 0.4524, 0.25], ["F", "4e", 0, 0.1243, 0.25], ["F", "8f", 0.0123, 0.3158, 0.9576], ["F", "8f", 0.2501, 0.4647, 0.3671]], "relaxed_in": "r²SCAN+U (U = 2.4 eV on Ni)", "starting_structure": "a calculated one from the Alexandria database"}, "ground_state": {"method": "r²SCAN+U", "program": "our DFT code", "energy_above_hull_meV_per_atom": 44, "magnetic_order": "antiferromagnetic"}, "run_times": {"this_property": ["Our DFT code, r²SCAN+U single point with electric field gradients (14 atoms, 245 k-points, spin-polarised): 36 s on 16 vCPUs (AMD EPYC)."]}}